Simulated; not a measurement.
{"material": "ScNiSi on InAs(110)", "family": "metallic compounds on III–V and II–VI semiconductors", "design": {"semiconductor": "InAs", "face": "(110)", "contact": "ScNiSi"}, "name": "ScNiSi on InAs(110)", "semiconductor": "InAs", "semiconductor_face": "(110)", "contact": "ScNiSi", "contact_structure": "relaxed from COD 1523283", "contact_space_group": "Pnma", "spin": "none, so any magnetic order is left out", "terminating_element": null, "segregated_element": null, "method": "Periodic cells of alternating semiconductor and contact, each with two interfaces and its own orientation of the contact, which takes the strain. The learned potential PET-MAD chose each cell's endings and arrangement. Our DFT code then relaxed all but the semiconductor's middle in r²SCAN (PAW, 480 eV). A barrier joins r²SCAN's Fermi level to the bulk's HSE06 band edges through the electrostatic potential in that middle, with spin–orbit coupling in the valence edge. It and the interface energy are means of the cell's two interfaces. The interface energy is against the bulk semiconductor and the strained contact, whose strain energy is the learned potential's, at the chemical potentials given, which are in the middle of any range that is left free, and against the pure element for any added atoms. That with no reservoir has each cell at the potentials that favour it least, of those that the two crystals allow. A relaxation has settled once its forces are under 0.12 eV/Å and the next step promises under 0.03 eV, or once they are under 0.35 eV/Å and two steps have gained under 0.03 eV.", "check_against_measurements": {"summary": "This method failed its comparison with measurements on such contacts. Against 47 published barriers of cleanly laid contacts on III–V crystals, nearly all pure metals and two on an antimony-covered face, it was 0.30 eV off (root mean square), and 0.19 eV too low on average. The difference between two contacts on one crystal was 0.22 eV off, which is worse than the 0.17 eV of predicting none, though the difference between two semiconductors under one metal did beat that. These compounds, the ordered alloys and interface energies are unchecked. So these values are this method's, and aren't known to be a real contact's.", "properties": {}}, "notes": ["arsenic's chemical potential is against its layers as r²SCAN relaxed them, which lie much further apart than in grey arsenic", "every interface is clean and at 0 K; the search lets the outer 3 to 4 Å of each crystal mix, which for a reactive metal can take up most or all of the contact, as that may be only 11 Å thick", "the search is short and can miss the lowest arrangement, and the barriers have no image lowering or band bending", "the k-mesh is shifted to leave out the zone's centre, so states at a band's very edge aren't sampled; a negative barrier means that the Fermi level lies in the band, and its size is rough", "VASP supplied the band edges' small steps from the k-mesh to the true extrema, and the spin–orbit shift"], "caution": "Some of these results are doubtful; see the notes after them.", "electron_barrier_eV": -0.56, "hole_barrier_eV": 0.81, "hse06_band_gap_eV": 0.25, "interface_energy_J_per_m2": 0.84, "interface_energy_with_no_reservoir_J_per_m2": 1.62, "values_are": "means over the cells", "cells_without_a_result": 0, "barrier_standard_error_eV": 0.14, "barrier_standard_error_is": "from the 0.14 eV by which such a contact's cells usually scatter", "chemical_potentials_against_the_elements_eV": {"In": -0.39, "As": -0.39, "Sc": -0.92, "Ni": -0.92, "Si": -0.92}, "cells": [{"contact_face": "(010)", "contact_strains_percent": [-4.7, -6.2], "area_angstrom2": 79.1, "formula": "As39In38Ni27Sc30Si25", "electron_barrier_eV": -0.56, "hole_barrier_eV": 0.81, "interface_energy_J_per_m2": 0.84, "rough_electron_barriers_at_the_semiconductors_upper_and_lower_faces_from_the_field_in_its_middle_eV": [-0.46, -0.66], "k_mesh": [4, 2, 1], "largest_force_eV_per_angstrom": 0.067, "relaxation_settled": true, "thickest_mixed_layer_angstrom": 2.7, "contact_atoms": 82, "contact_atoms_over_3.6_angstrom_from_the_semiconductors": 47, "structure_from_the_learned_potential": {"lattice_angstrom": [[0.0, 6.108, 0.0], [-12.957, 0.0, 0.0], [3.959, -0.311, 42.068]], "species": ["Ni", "Sc", "Ni", "Ni", "Sc", "Sc", "Si", "Si", "Si", "Ni", "Sc", "Si", "Si", "Ni", "Ni", "Si", "Sc", "Ni", "Ni", "Sc", "As", "Sc", "Si", "Sc", "Sc", "In", "As", "In", "As", "In", "As", "As", "In", "In", "In", "As", "As", "In", "As", "In", "As", "In", "In", "As", "In", "As", "In", "As", "In", "As", "In", "As", "In", "As", "In", "As", "In", "As", "In", "As", "In", "As", "In", "As", "In", "As", "In", "As", "In", "As", "In", "As", "In", "As", "In", "As", "In", "As", "As", "In", "In", "As", "As", "In", "In", "As", "As", "In", "In", "As", "As", "In", "In", "As", "In", "Sc", "In", "As", "As", "Sc", "As", "Sc", "In", "Sc", "Sc", "Ni", "Si", "Ni", "As", "Ni", "Si", "Ni", "Si", "Ni", "Ni", "Si", "Si", "Ni", "Sc", "Sc", "Si", "Sc", "Sc", "Ni", "Ni", "Sc", "Sc", "Si", "Si", "Sc", "Sc", "Ni", "Ni", "Si", "Si", "Si", "Si", "Si", "Si", "Ni", "Ni", "Sc", "Sc", "Sc", "Sc", "Ni", "Ni", "Ni", "Ni", "Sc", "Sc", "Si", "Si", "Sc", "Sc", "Ni", "Ni", "Si", "Si"], "cartesian_positions_angstrom": [[-6.452, 2.338, -16.481], [-3.957, 3.589, -16.455], [0.026, 2.349, -16.343], [-2.195, 5.4, -16.412], [-4.649, 0.504, -16.377], [-11.115, 0.522, -16.29], [-0.081, 4.708, -16.285], [-8.54, 1.676, -16.304], [-2.104, 1.628, -16.287], [-8.679, 5.45, -16.198], [-10.474, 3.588, -16.2], [-6.555, 4.658, -16.197], [-5.39, 2.482, -14.542], [-9.618, 1.495, -14.355], [-11.919, 4.662, -14.264], [-3.208, 5.3, -14.316], [-0.79, 0.409, -14.228], [-3.337, 1.577, -14.27], [-5.369, 4.761, -14.21], [-1.362, 3.388, -14.178], [-11.818, 2.284, -14.133], [-7.223, 0.386, -14.096], [-9.756, 5.335, -14.053], [-7.821, 3.398, -13.959], [-4.436, 3.308, -12.207], [-4.709, 0.164, -12.105], [-2.264, 1.594, -12.084], [-12.621, 5.069, -11.921], [-6.748, 1.867, -11.736], [-9.479, 0.968, -11.751], [-8.765, 4.835, -9.948], [-4.325, 4.674, -9.821], [-10.522, 2.826, -9.772], [-2.132, 3.043, -9.762], [-6.656, 3.299, -9.498], [-12.783, 4.314, -9.508], [-2.153, 1.511, -7.615], [-8.662, 6.032, -7.58], [-6.517, 1.527, -7.555], [-4.328, 0.042, -7.533], [-10.751, 1.503, -7.518], [-12.913, 0.022, -7.52], [-10.797, 3.054, -5.399], [0.0, 4.581, -5.399], [-6.478, 3.054, -5.399], [-8.638, 4.581, -5.399], [-2.16, 3.054, -5.399], [-4.319, 4.581, -5.399], [-8.638, 0.0, -3.239], [-10.797, 1.527, -3.239], [-4.319, 0.0, -3.239], [-6.478, 1.527, -3.239], [0.0, 0.0, -3.239], [-2.16, 1.527, -3.239], [-6.478, 3.054, -1.08], [-8.638, 4.581, -1.08], [-2.16, 3.054, -1.08], [-4.319, 4.581, -1.08], [-10.797, 3.054, -1.08], [0.0, 4.581, -1.08], [-4.319, 0.0, 1.08], [-6.478, 1.527, 1.08], [0.0, 0.0, 1.08], [-2.16, 1.527, 1.08], [-8.638, 0.0, 1.08], [-10.797, 1.527, 1.08], [-2.16, 3.054, 3.239], [-4.319, 4.581, 3.239], [-10.797, 3.054, 3.239], [0.0, 4.581, 3.239], [-6.478, 3.054, 3.239], [-8.638, 4.581, 3.239], [0.0, 0.0, 5.399], [-2.16, 1.527, 5.399], [-8.638, 0.0, 5.399], [-10.797, 1.527, 5.399], [-4.319, 0.0, 5.399], [-6.478, 1.527, 5.399], [-12.927, 4.488, 7.456], [-2.232, 3.114, 7.499], [-10.702, 3.054, 7.519], [-8.576, 4.597, 7.605], [-4.4, 4.601, 7.604], [-6.499, 2.969, 7.645], [-12.927, 0.049, 9.443], [-2.281, 1.37, 9.525], [-10.669, 1.454, 9.63], [-8.446, 6.119, 9.769], [-4.578, 6.081, 9.804], [-6.521, 1.785, 10.06], [-12.563, 4.387, 11.409], [-10.203, 3.295, 11.436], [-1.595, 2.471, 11.717], [-8.323, 4.932, 12.241], [-4.952, 4.855, 12.369], [-7.177, 2.548, 12.839], [-0.272, 0.2, 13.224], [-2.405, 4.477, 13.371], [-4.978, 1.32, 13.526], [-12.596, 3.103, 13.786], [-10.093, 1.928, 13.927], [-9.389, 5.565, 14.868], [-6.314, 5.019, 15.074], [-3.927, 3.102, 15.278], [-3.39, 0.062, 15.328], [-11.815, 1.066, 15.462], [-12.128, 4.95, 15.518], [-6.3, 1.66, 15.499], [-1.307, 1.816, 15.513], [-1.392, 4.258, 15.515], [-8.446, 2.273, 15.784], [-10.524, 3.259, 15.923], [-10.572, 1.429, 17.381], [-11.038, 5.332, 17.472], [-4.804, 5.153, 17.423], [-9.052, 4.283, 17.392], [-4.759, 1.354, 17.371], [-2.561, 2.016, 17.513], [-12.86, 3.166, 17.463], [-7.433, 0.329, 17.537], [-2.648, 4.384, 17.412], [-0.635, 0.116, 17.502], [-6.554, 3.33, 17.587], [-1.512, 4.324, 19.481], [-8.006, 4.332, 19.528], [-3.923, 3.138, 19.516], [-10.336, 3.126, 19.592], [-12.273, 5.003, 19.514], [-5.861, 5.102, 19.535], [-3.333, 0.083, 19.486], [-9.737, 0.044, 19.683], [-12.064, 1.265, 19.398], [-5.734, 1.349, 19.512], [-1.329, 1.944, 19.47], [-7.864, 2.014, 19.655], [-2.588, 4.392, 21.585], [-9.042, 4.38, 21.666], [-4.598, 1.355, 21.585], [-11.095, 1.337, 21.621], [-4.739, 5.097, 21.628], [-11.212, 5.052, 21.606], [-0.653, 0.183, 21.534], [-7.123, 0.205, 21.658], [-0.053, 3.245, 21.559], [-6.511, 3.282, 21.637], [-2.438, 2.018, 21.529], [-8.932, 2.004, 21.689], [-1.529, 4.336, 23.699], [-7.958, 4.357, 23.741], [-3.911, 3.139, 23.654], [-10.386, 3.122, 23.682], [-12.323, 5.047, 23.62], [-5.817, 5.057, 23.754], [-3.296, 0.059, 23.673], [-9.755, 0.078, 23.676], [-12.177, 1.298, 23.684], [-5.686, 1.321, 23.685], [-1.371, 1.967, 23.589], [-7.825, 2.005, 23.723]]}, "structure_relaxed_in_r2scan": {"lattice_angstrom": [[0.0, 6.108, 0.0], [-12.957, 0.0, 0.0], [3.962, -0.358, 42.087]], "species": ["Ni", "Sc", "Ni", "Ni", "Sc", "Sc", "Si", "Si", "Si", "Ni", "Sc", "Si", "Si", "Ni", "Ni", "Si", "Sc", "Ni", "Ni", "Sc", "As", "Sc", "Si", "Sc", "Sc", "In", "As", "In", "As", "In", "As", "As", "In", "In", "In", "As", "As", "In", "As", "In", "As", "In", "In", "As", "In", "As", "In", "As", "In", "As", "In", "As", "In", "As", "In", "As", "In", "As", "In", "As", "In", "As", "In", "As", "In", "As", "In", "As", "In", "As", "In", "As", "In", "As", "In", "As", "In", "As", "As", "In", "In", "As", "As", "In", "In", "As", "As", "In", "In", "As", "As", "In", "In", "As", "In", "Sc", "In", "As", "As", "Sc", "As", "Sc", "In", "Sc", "Sc", "Ni", "Si", "Ni", "As", "Ni", "Si", "Ni", "Si", "Ni", "Ni", "Si", "Si", "Ni", "Sc", "Sc", "Si", "Sc", "Sc", "Ni", "Ni", "Sc", "Sc", "Si", "Si", "Sc", "Sc", "Ni", "Ni", "Si", "Si", "Si", "Si", "Si", "Si", "Ni", "Ni", "Sc", "Sc", "Sc", "Sc", "Ni", "Ni", "Ni", "Ni", "Sc", "Sc", "Si", "Si", "Sc", "Sc", "Ni", "Ni", "Si", "Si"], "cartesian_positions_angstrom": [[-6.427, 2.4, -16.429], [-3.984, 3.648, -16.461], [0.036, 2.395, -16.311], [-2.194, 5.446, -16.39], [-4.624, 0.544, -16.357], [-11.098, 0.578, -16.285], [-0.084, 4.742, -16.276], [-8.517, 1.738, -16.297], [-2.097, 1.687, -16.298], [-8.685, 5.518, -16.239], [-10.492, 3.644, -16.212], [-6.575, 4.721, -16.221], [-5.332, 2.474, -14.508], [-9.626, 1.559, -14.367], [-11.913, 4.707, -14.25], [-3.215, 5.272, -14.299], [-0.806, 0.418, -14.224], [-3.282, 1.548, -14.282], [-5.4, 4.759, -14.235], [-1.341, 3.405, -14.125], [-11.804, 2.318, -14.092], [-7.219, 0.431, -14.101], [-9.745, 5.384, -14.102], [-7.787, 3.437, -13.943], [-4.413, 3.282, -12.211], [-4.754, 0.14, -12.139], [-2.257, 1.535, -12.061], [-12.507, 5.281, -11.887], [-6.828, 1.824, -11.732], [-9.589, 0.839, -11.758], [-8.78, 4.802, -9.91], [-4.334, 4.663, -9.82], [-10.554, 2.803, -9.785], [-2.152, 3.038, -9.789], [-6.648, 3.292, -9.537], [-12.809, 4.296, -9.539], [-2.149, 1.514, -7.61], [-8.675, 6.044, -7.59], [-6.519, 1.534, -7.555], [-4.325, 0.041, -7.552], [-10.773, 1.495, -7.501], [-12.919, -0.018, -7.565], [-10.797, 3.054, -5.399], [0.0, 4.581, -5.399], [-6.478, 3.054, -5.399], [-8.638, 4.581, -5.399], [-2.16, 3.054, -5.399], [-4.319, 4.581, -5.399], [-8.638, 0.0, -3.239], [-10.797, 1.527, -3.239], [-4.319, 0.0, -3.239], [-6.478, 1.527, -3.239], [0.0, 0.0, -3.239], [-2.16, 1.527, -3.239], [-6.478, 3.054, -1.08], [-8.638, 4.581, -1.08], [-2.16, 3.054, -1.08], [-4.319, 4.581, -1.08], [-10.797, 3.054, -1.08], [0.0, 4.581, -1.08], [-4.319, 0.0, 1.08], [-6.478, 1.527, 1.08], [0.0, 0.0, 1.08], [-2.16, 1.527, 1.08], [-8.638, 0.0, 1.08], [-10.797, 1.527, 1.08], [-2.16, 3.054, 3.239], [-4.319, 4.581, 3.239], [-10.797, 3.054, 3.239], [0.0, 4.581, 3.239], [-6.478, 3.054, 3.239], [-8.638, 4.581, 3.239], [0.0, 0.0, 5.399], [-2.16, 1.527, 5.399], [-8.638, 0.0, 5.399], [-10.797, 1.527, 5.399], [-4.319, 0.0, 5.399], [-6.478, 1.527, 5.399], [-12.942, 4.486, 7.453], [-2.241, 3.086, 7.545], [-10.713, 3.062, 7.534], [-8.574, 4.587, 7.566], [-4.393, 4.606, 7.598], [-6.481, 2.962, 7.653], [-12.928, 0.037, 9.46], [-2.3, 1.322, 9.548], [-10.674, 1.436, 9.604], [-8.442, 6.116, 9.73], [-4.598, 6.005, 9.883], [-6.512, 1.77, 10.033], [-12.575, 4.372, 11.417], [-10.24, 3.208, 11.489], [-1.586, 2.45, 11.731], [-8.37, 4.914, 12.128], [-4.998, 4.83, 12.448], [-7.169, 2.622, 12.843], [-0.283, 0.143, 13.254], [-2.414, 4.472, 13.362], [-4.954, 1.376, 13.494], [-12.574, 3.05, 13.801], [-10.094, 1.858, 13.977], [-9.39, 5.447, 14.722], [-6.326, 5.078, 15.1], [-3.943, 3.136, 15.288], [-3.358, 0.094, 15.293], [-11.817, 1.019, 15.458], [-12.06, 4.901, 15.51], [-6.257, 1.641, 15.525], [-1.298, 1.83, 15.528], [-1.366, 4.287, 15.516], [-8.231, 2.728, 15.5], [-10.476, 3.13, 15.981], [-10.819, 1.387, 17.484], [-10.969, 5.261, 17.435], [-4.784, 5.163, 17.398], [-8.995, 4.276, 17.348], [-4.73, 1.357, 17.394], [-2.553, 2.068, 17.508], [-12.905, 3.216, 17.491], [-7.47, 0.422, 17.513], [-2.633, 4.402, 17.416], [-0.588, 0.144, 17.507], [-6.52, 3.334, 17.622], [-1.503, 4.377, 19.481], [-7.993, 4.343, 19.517], [-3.905, 3.146, 19.532], [-10.297, 3.12, 19.549], [-12.247, 5.026, 19.52], [-5.869, 5.139, 19.516], [-3.347, 0.091, 19.49], [-9.752, 0.04, 19.671], [-12.106, 1.327, 19.485], [-5.718, 1.357, 19.532], [-1.357, 1.978, 19.497], [-7.864, 2.0, 19.677], [-2.599, 4.414, 21.586], [-9.054, 4.372, 21.666], [-4.597, 1.369, 21.61], [-11.084, 1.357, 21.635], [-4.747, 5.13, 21.616], [-11.201, 5.084, 21.631], [-0.644, 0.218, 21.539], [-7.121, 0.218, 21.672], [-0.061, 3.278, 21.568], [-6.524, 3.296, 21.633], [-2.452, 2.06, 21.575], [-8.934, 2.025, 21.72], [-1.524, 4.327, 23.679], [-7.966, 4.343, 23.745], [-3.891, 3.127, 23.682], [-10.366, 3.107, 23.714], [-12.326, 5.052, 23.641], [-5.829, 5.05, 23.753], [-3.307, 0.048, 23.692], [-9.775, 0.059, 23.706], [-12.172, 1.288, 23.688], [-5.676, 1.294, 23.712], [-1.367, 1.958, 23.628], [-7.817, 1.992, 23.752]]}}], "notes_on_the_results": {"notes": ["at electron barriers under 0.11 eV the Fermi level is inside r²SCAN's own conduction band, whose electrons may hold the barrier up", "in its cell the two crystals have mixed, so the interface isn't abrupt: the barrier there is that of the mixed layer found, and not of the contact's own crystal and face, and the interface energy includes the heat of that reaction, as far as this thin cell and short search let it go", "the search could add or remove atoms at the chemical potentials given, as if from a reservoir, and the interface energy includes what that gained; had the two crystals been their only source, with pure elements left over, the same cells would give 1.62 J/m², or less if those elements reacted in turn"]}, "run_times": ["structure search with the learned potential PET-MAD (159 atoms): 987 s on 16 vCPUs (AMD EPYC).", "r²SCAN relaxation in our DFT code (159 atoms): 405 s on 16 vCPUs (AMD EPYC).", "r²SCAN single point in our DFT code (159 atoms): 1,731 s on 16 vCPUs (AMD EPYC)."]}